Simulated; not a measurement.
{"formula": "Ho2ZrS5", "space_group": "Pnma", "property": "infrared spectrum", "method": {"name": "r²SCAN, from the harmonic vibrations at Γ and the Born charges", "program": "our DFT code", "known_error": "In our tests of r²SCAN on 200 measured infrared and Raman lines of 41 crystals, half of the frequencies were within 1.6% and nine in ten within 7%, soft ones worst, but no intensity was compared with a measurement; none of those tests used our PAW files with 4f in the core."}, "notes": ["By symmetry, the optical modes are 14Ag + 10B1g + 14B2g + 10B3g, seen in Raman spectra alone; 13B1u + 9B2u + 13B3u, seen in infrared spectra alone; and 10Au, seen in neither.", "Only a few kinds of bond are examined in naming a mode's motion, so it may also stretch others.", "The lines are at their harmonic, transverse frequencies. Stability away from Γ wasn't calculated. Intensities are areas, averaged over directions and for a mole of the formula as it's written. A relative one has the largest as 100, and is null where symmetry forbids the line. Brackets give the direction of the field that is absorbed. Only the main shares of the kinetic energy are given.", "The remaining notes are on the crystal's structure and ground state.", "Ho is calculated as trivalent, with its 4f electrons held in the core, so their moment and levels are left out. Its PAW file is pslibrary's, regenerated with an added f projector that was set by agreement with VASP.", "The gap in r²SCAN is typically 20 to 30% too narrow, by our tests."], "structure": {"cell": {"a": 11.565, "b": 7.702, "c": 7.233}, "sites": [["Ho", "8d", 0.1794, 0.0028, 0.0189], ["Zr", "4c", 0.4943, 0.25, 0.078], ["S", "4c", 0.2086, 0.25, 0.3068], ["S", "4c", 0.3184, 0.25, 0.8291], ["S", "4c", 0.4974, 0.25, 0.4502], ["S", "8d", 0.0962, 0.0369, 0.6596]], "relaxed_in": "r²SCAN", "starting_structure": "a calculated one from the Materials Project"}, "values": {"infrared_active_lines": 35, "strongest_line_cm-1": 206, "its_intensity_km_per_mol": 999, "total_intensity_km_per_mol": 4194, "highest_polar_longitudinal_frequency_cm-1": 367, "lines": [{"frequency_cm-1": 59, "symmetry": "B3g", "relative_intensity": null, "raman_active": true, "kinetic_energy": "Ho 88%"}, {"frequency_cm-1": 63, "symmetry": "Au", "relative_intensity": null, "raman_active": false, "kinetic_energy": "Ho 91%"}, {"frequency_cm-1": 65, "symmetry": "Ag", "relative_intensity": null, "raman_active": true, "kinetic_energy": "Ho 89%"}, {"frequency_cm-1": 67, "symmetry": "B1g", "relative_intensity": null, "raman_active": true, "kinetic_energy": "Ho 96%"}, {"frequency_cm-1": 74, "symmetry": "B3g", "relative_intensity": null, "raman_active": true, "kinetic_energy": "Ho 85%"}, {"frequency_cm-1": 78, "symmetry": "B2u (∥ b)", "relative_intensity": 1, "raman_active": false, "kinetic_energy": "Ho 89%"}, {"frequency_cm-1": 78, "symmetry": "Au", "relative_intensity": null, "raman_active": false, "kinetic_energy": "Ho 88%"}, {"frequency_cm-1": 81, "symmetry": "B1u (∥ c)", "relative_intensity": 0, "raman_active": false, "kinetic_energy": "Ho 86%"}, {"frequency_cm-1": 85, "symmetry": "B1g", "relative_intensity": null, "raman_active": true, "kinetic_energy": "Ho 95%"}, {"frequency_cm-1": 86, "symmetry": "Au", "relative_intensity": null, "raman_active": false, "kinetic_energy": "Ho 53%, Zr 30%, S 18%"}, {"frequency_cm-1": 91, "symmetry": "B1g", "relative_intensity": null, "raman_active": true, "kinetic_energy": "Ho 98%"}, {"frequency_cm-1": 92, "symmetry": "B3u (∥ a)", "relative_intensity": 0, "raman_active": false, "kinetic_energy": "Zr 40%, Ho 40%, S 20%"}, {"frequency_cm-1": 93, "symmetry": "B3g", "relative_intensity": null, "raman_active": true, "kinetic_energy": "Ho 86%"}, {"frequency_cm-1": 93, "symmetry": "B2g", "relative_intensity": null, "raman_active": true, "kinetic_energy": "Ho 50%, Zr 30%, S 20%"}, {"frequency_cm-1": 95, "symmetry": "B2u (∥ b)", "relative_intensity": 0, "raman_active": false, "kinetic_energy": "Ho 53%, Zr 35%"}, {"frequency_cm-1": 102, "symmetry": "Au", "relative_intensity": null, "raman_active": false, "kinetic_energy": "Ho 53%, Zr 33%"}, {"frequency_cm-1": 103, "symmetry": "Ag", "relative_intensity": null, "raman_active": true, "kinetic_energy": "Ho 94%"}, {"frequency_cm-1": 108, "symmetry": "B2g", "relative_intensity": null, "raman_active": true, "kinetic_energy": "Ho 77%"}, {"frequency_cm-1": 110, "symmetry": "B2u (∥ b)", "relative_intensity": 1, "raman_active": false, "kinetic_energy": "Ho 86%"}, {"frequency_cm-1": 113, "symmetry": "Ag", "relative_intensity": null, "raman_active": true, "kinetic_energy": "Ho 90%"}, {"frequency_cm-1": 114, "symmetry": "B1u (∥ c)", "relative_intensity": 2, "raman_active": false, "kinetic_energy": "Ho 83%"}, {"frequency_cm-1": 123, "symmetry": "B2g", "relative_intensity": null, "raman_active": true, "kinetic_energy": "Ho 81%"}, {"frequency_cm-1": 125, "symmetry": "Ag", "relative_intensity": null, "raman_active": true, "kinetic_energy": "Zr 75%, S 21%"}, {"frequency_cm-1": 132, "symmetry": "B3u (∥ a)", "relative_intensity": 3, "raman_active": false, "kinetic_energy": "Ho 65%, S 24%"}, {"frequency_cm-1": 133, "symmetry": "B1u (∥ c)", "relative_intensity": 4, "raman_active": false, "kinetic_energy": "Zr 43%, Ho 40%, S 17%"}, {"frequency_cm-1": 136, "symmetry": "B2g", "relative_intensity": null, "raman_active": true, "kinetic_energy": "Zr 59%, Ho 26%, S 15%"}, {"frequency_cm-1": 140, "symmetry": "B3u (∥ a)", "relative_intensity": 10, "raman_active": false, "kinetic_energy": "Zr 41%, Ho 37%, S 22%"}, {"frequency_cm-1": 142, "symmetry": "B1u (∥ c)", "relative_intensity": 9, "raman_active": false, "kinetic_energy": "Zr 54%, S 25%, Ho 21%"}, {"frequency_cm-1": 150, "symmetry": "Ag", "relative_intensity": null, "raman_active": true, "kinetic_energy": "Zr 73%, S 18%"}, {"frequency_cm-1": 154, "symmetry": "B1g", "relative_intensity": null, "raman_active": true, "kinetic_energy": "Zr 64%, S 35%"}, {"frequency_cm-1": 156, "symmetry": "B3u (∥ a)", "relative_intensity": 0, "raman_active": false, "kinetic_energy": "Ho 82%"}, {"frequency_cm-1": 156, "symmetry": "B3g", "relative_intensity": null, "raman_active": true, "kinetic_energy": "S 42%, Zr 34%, Ho 24%"}, {"frequency_cm-1": 159, "symmetry": "B2g", "relative_intensity": null, "raman_active": true, "kinetic_energy": "Ho 46%, Zr 39%"}, {"frequency_cm-1": 160, "symmetry": "Au", "relative_intensity": null, "raman_active": false, "kinetic_energy": "S 91%"}, {"frequency_cm-1": 172, "symmetry": "B1g", "relative_intensity": null, "raman_active": true, "kinetic_energy": "S 90%"}, {"frequency_cm-1": 178, "symmetry": "B2u (∥ b)", "relative_intensity": 10, "raman_active": false, "kinetic_energy": "S 96%"}, {"frequency_cm-1": 181, "symmetry": "B3g", "relative_intensity": null, "raman_active": true, "kinetic_energy": "S 92%"}, {"frequency_cm-1": 184, "symmetry": "Ag", "relative_intensity": null, "raman_active": true, "kinetic_energy": "S 90%"}, {"frequency_cm-1": 191, "symmetry": "B3u (∥ a)", "relative_intensity": 16, "raman_active": false, "kinetic_energy": "S 66%, Zr 25%"}, {"frequency_cm-1": 195, "symmetry": "B2g", "relative_intensity": null, "raman_active": true, "kinetic_energy": "S 89%"}, {"frequency_cm-1": 197, "symmetry": "B1u (∥ c)", "relative_intensity": 23, "raman_active": false, "kinetic_energy": "S 88%"}, {"frequency_cm-1": 201, "symmetry": "Au", "relative_intensity": null, "raman_active": false, "kinetic_energy": "S 95%"}, {"frequency_cm-1": 203, "symmetry": "B1g", "relative_intensity": null, "raman_active": true, "kinetic_energy": "S 99%"}, {"frequency_cm-1": 204, "symmetry": "B3g", "relative_intensity": null, "raman_active": true, "kinetic_energy": "S 77%, Zr 16%"}, {"frequency_cm-1": 206, "symmetry": "B2u (∥ b)", "relative_intensity": 100, "raman_active": false, "kinetic_energy": "S 82%"}, {"frequency_cm-1": 210, "symmetry": "Au", "relative_intensity": null, "raman_active": false, "kinetic_energy": "S 94%"}, {"frequency_cm-1": 211, "symmetry": "B1u (∥ c)", "relative_intensity": 9, "raman_active": false, "kinetic_energy": "S 97%"}, {"frequency_cm-1": 211, "symmetry": "B3u (∥ a)", "relative_intensity": 79, "raman_active": false, "kinetic_energy": "S 81%"}, {"frequency_cm-1": 212, "symmetry": "Ag", "relative_intensity": null, "raman_active": true, "kinetic_energy": "S 87%"}, {"frequency_cm-1": 212, "symmetry": "B2g", "relative_intensity": null, "raman_active": true, "kinetic_energy": "S 92%"}, {"frequency_cm-1": 214, "symmetry": "B2u (∥ b)", "relative_intensity": 0, "raman_active": false, "kinetic_energy": "S 98%"}, {"frequency_cm-1": 219, "symmetry": "B3g", "relative_intensity": null, "raman_active": true, "kinetic_energy": "S 95%"}, {"frequency_cm-1": 224, "symmetry": "B2u (∥ b)", "relative_intensity": 3, "raman_active": false, "kinetic_energy": "S 95%"}, {"frequency_cm-1": 228, "symmetry": "B3u (∥ a)", "relative_intensity": 0, "raman_active": false, "kinetic_energy": "S 92%"}, {"frequency_cm-1": 231, "symmetry": "Ag", "relative_intensity": null, "raman_active": true, "kinetic_energy": "S 99%", "motion": "stretches Zr–S"}, {"frequency_cm-1": 234, "symmetry": "B1u (∥ c)", "relative_intensity": 17, "raman_active": false, "kinetic_energy": "S 94%", "motion": "stretches Zr–S"}, {"frequency_cm-1": 236, "symmetry": "Ag", "relative_intensity": null, "raman_active": true, "kinetic_energy": "S 97%", "motion": "stretches Zr–S"}, {"frequency_cm-1": 237, "symmetry": "B2g", "relative_intensity": null, "raman_active": true, "kinetic_energy": "S 91%", "motion": "stretches Zr–S"}, {"frequency_cm-1": 243, "symmetry": "Ag", "relative_intensity": null, "raman_active": true, "kinetic_energy": "S 97%"}, {"frequency_cm-1": 245, "symmetry": "B1g", "relative_intensity": null, "raman_active": true, "kinetic_energy": "S 94%"}, {"frequency_cm-1": 248, "symmetry": "B3u (∥ a)", "relative_intensity": 4, "raman_active": false, "kinetic_energy": "S 91%", "motion": "stretches Zr–S"}, {"frequency_cm-1": 253, "symmetry": "B1u (∥ c)", "relative_intensity": 0, "raman_active": false, "kinetic_energy": "S 95%"}, {"frequency_cm-1": 257, "symmetry": "B2g", "relative_intensity": null, "raman_active": true, "kinetic_energy": "S 87%", "motion": "stretches Zr–S"}, {"frequency_cm-1": 263, "symmetry": "B1u (∥ c)", "relative_intensity": 47, "raman_active": false, "kinetic_energy": "S 73%, Zr 26%", "motion": "stretches Zr–S"}, {"frequency_cm-1": 263, "symmetry": "B3g", "relative_intensity": null, "raman_active": true, "kinetic_energy": "S 95%"}, {"frequency_cm-1": 264, "symmetry": "Ag", "relative_intensity": null, "raman_active": true, "kinetic_energy": "S 84%, Zr 15%", "motion": "stretches Zr–S"}, {"frequency_cm-1": 265, "symmetry": "B3u (∥ a)", "relative_intensity": 1, "raman_active": false, "kinetic_energy": "S 98%", "motion": "stretches Zr–S"}, {"frequency_cm-1": 269, "symmetry": "B1u (∥ c)", "relative_intensity": 0, "raman_active": false, "kinetic_energy": "S 96%"}, {"frequency_cm-1": 270, "symmetry": "B1g", "relative_intensity": null, "raman_active": true, "kinetic_energy": "S 99%"}, {"frequency_cm-1": 270, "symmetry": "B2g", "relative_intensity": null, "raman_active": true, "kinetic_energy": "S 94%"}, {"frequency_cm-1": 274, "symmetry": "Au", "relative_intensity": null, "raman_active": false, "kinetic_energy": "S 98%"}, {"frequency_cm-1": 286, "symmetry": "Au", "relative_intensity": null, "raman_active": false, "kinetic_energy": "S 97%"}, {"frequency_cm-1": 288, "symmetry": "B2u (∥ b)", "relative_intensity": 0, "raman_active": false, "kinetic_energy": "S 99%"}, {"frequency_cm-1": 294, "symmetry": "B3u (∥ a)", "relative_intensity": 9, "raman_active": false, "kinetic_energy": "S 92%", "motion": "stretches Zr–S"}, {"frequency_cm-1": 301, "symmetry": "B1u (∥ c)", "relative_intensity": 0, "raman_active": false, "kinetic_energy": "S 98%"}, {"frequency_cm-1": 301, "symmetry": "B2g", "relative_intensity": null, "raman_active": true, "kinetic_energy": "S 95%"}, {"frequency_cm-1": 305, "symmetry": "Ag", "relative_intensity": null, "raman_active": true, "kinetic_energy": "S 98%"}, {"frequency_cm-1": 312, "symmetry": "B3u (∥ a)", "relative_intensity": 13, "raman_active": false, "kinetic_energy": "S 79%, Zr 21%", "motion": "stretches Zr–S"}, {"frequency_cm-1": 315, "symmetry": "B2g", "relative_intensity": null, "raman_active": true, "kinetic_energy": "S 89%", "motion": "stretches Zr–S"}, {"frequency_cm-1": 319, "symmetry": "B1g", "relative_intensity": null, "raman_active": true, "kinetic_energy": "S 97%", "motion": "stretches Zr–S"}, {"frequency_cm-1": 320, "symmetry": "B3g", "relative_intensity": null, "raman_active": true, "kinetic_energy": "S 99%", "motion": "stretches Zr–S"}, {"frequency_cm-1": 322, "symmetry": "B2u (∥ b)", "relative_intensity": 44, "raman_active": false, "kinetic_energy": "S 78%, Zr 22%", "motion": "stretches Zr–S"}, {"frequency_cm-1": 322, "symmetry": "Au", "relative_intensity": null, "raman_active": false, "kinetic_energy": "S 80%, Zr 20%", "motion": "stretches Zr–S"}, {"frequency_cm-1": 324, "symmetry": "B2g", "relative_intensity": null, "raman_active": true, "kinetic_energy": "S 98%", "motion": "stretches Zr–S"}, {"frequency_cm-1": 334, "symmetry": "B3g", "relative_intensity": null, "raman_active": true, "kinetic_energy": "S 73%, Zr 27%", "motion": "stretches Zr–S"}, {"frequency_cm-1": 337, "symmetry": "B3u (∥ a)", "relative_intensity": 1, "raman_active": false, "kinetic_energy": "S 97%"}, {"frequency_cm-1": 340, "symmetry": "B1g", "relative_intensity": null, "raman_active": true, "kinetic_energy": "S 75%, Zr 25%", "motion": "stretches Zr–S"}, {"frequency_cm-1": 344, "symmetry": "Ag", "relative_intensity": null, "raman_active": true, "kinetic_energy": "S 94%", "motion": "stretches Zr–S"}, {"frequency_cm-1": 349, "symmetry": "B2g", "relative_intensity": null, "raman_active": true, "kinetic_energy": "S 98%", "motion": "stretches Zr–S"}, {"frequency_cm-1": 356, "symmetry": "B1u (∥ c)", "relative_intensity": 7, "raman_active": false, "kinetic_energy": "S 78%, Zr 21%", "motion": "stretches Zr–S"}, {"frequency_cm-1": 357, "symmetry": "Ag", "relative_intensity": null, "raman_active": true, "kinetic_energy": "S 97%", "motion": "stretches Zr–S"}, {"frequency_cm-1": 359, "symmetry": "B3u (∥ a)", "relative_intensity": 2, "raman_active": false, "kinetic_energy": "S 97%", "motion": "stretches Zr–S"}, {"frequency_cm-1": 366, "symmetry": "B1u (∥ c)", "relative_intensity": 0, "raman_active": false, "kinetic_energy": "S 97%", "motion": "stretches Zr–S"}]}, "ground_state": {"method": "r²SCAN", "program": "our DFT code", "energy_above_hull_meV_per_atom": 0, "magnetic_order_without_4f_moments": "none"}, "notes_on_the_results": {"notes": ["The Born charges, as means over directions and each element's atoms, are 3.90 for Ho, 4.71 for Zr and −2.50 for S. A line's dipole needn't follow from the mean Born charges, since their principal values run from 3.78 to 5.61 for Zr and from −2.95 to −1.77 for S."]}, "run_times": {"this_property": ["Our DFT code, r²SCAN DFPT Γ-point phonons, permittivity and Born charges with their ground state (32 atoms, 24 k-points, 144-point k-mesh for the field's response in a reduced basis): 29 min on 16 vCPUs (Intel Xeon)."]}}